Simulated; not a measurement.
{"formula": "Sc3CoGa2", "space_group": "Pnma", "property": "plasma frequency and Fermi velocity", "method": {"name": "r²SCAN", "program": "The DFT code and BoltzTraP2 26.3.1", "known_error": "In our tests on 28 metals, its plasma frequencies missed the measured ones by 13% in the median and were mostly too high, most of all in the magnets Fe and FeSn, at 1.7 and 2.6 times the measured."}, "notes": ["BoltzTraP2 interpolated the bands from 224 irreducible k-points. The sums over the Fermi surface are at 300 K, without spin–orbit coupling. The plasma frequency is Drude's, unscreened. All electrons are taken to have one mean free path λ, which isn't calculated. Correlations that make electrons heavier are left out.", "These are the figures of the magnetic order that is given, and can change much with that order.", "The remaining notes are on the crystal's structure and ground state.", "r²SCAN puts the magnetic metals Cr, Fe and Co too low in energy beside many of their compounds, so one that has been made can seem unstable, most of all where that element is among its competing phases.", "r²SCAN can give a metal moments that are too large, or that the real one lacks, and can choose the wrong order."], "values": {"plasma_frequency_eV": 1.95, "rms_fermi_velocity_1e5_m_per_s": 2.41, "resistivity_times_mean_free_path_1e-16_ohm_m2": 32.3, "lowest_plasma_frequency_eV": 1.41, "highest_plasma_frequency_eV": 2.6, "resistivity_times_mean_free_path_along_best_axis_1e-16_ohm_m2": 17.8, "resistivity_times_mean_free_path_along_worst_axis_1e-16_ohm_m2": 60.7}, "structure": {"cell": {"a": 10.999, "b": 4.172, "c": 9.75}, "sites": [["Sc", "4c", 0.0481, 0.25, 0.1353], ["Sc", "4c", 0.2328, 0.25, 0.8101], ["Sc", "4c", 0.3671, 0.25, 0.0797], ["Co", "4c", 0.1196, 0.25, 0.3927], ["Ga", "4c", 0.314, 0.25, 0.5084], ["Ga", "4c", 0.4904, 0.25, 0.8281]], "relaxed_in": "r²SCAN", "starting_structure": "a calculated one from the Alexandria database"}, "ground_state": {"method": "r²SCAN", "program": "dft", "energy_above_hull_meV_per_atom": 68, "magnetic_order": "antiferromagnetic"}, "notes_on_the_results": {"notes": ["The plasma frequency is 2.60 eV along b, 1.63 along c and 1.41 along a, with a root mean square of 1.95. On their own k-mesh, these sums have 0.47 states per eV and atom at the Fermi level.", "The resistivity times λ is 17.8 × 10⁻¹⁶ Ω m² along b, 49.5 along c and 60.7 along a, with a harmonic mean of 32.3."]}, "run_times": {"this_property": ["r²SCAN single point with band energies, 5 runs (24 atoms, 216 k-points, spin-polarised): from 4.0 min (bands at 46 k-points) to 16 min (bands at 320 k-points) on 16 vCPUs (Intel Xeon), summing to 42 min.", "BoltzTraP2, band interpolation and Boltzmann transport, 3 runs (24 atoms): from 5 s (32 bands, 46 irreducible k-points) to 7 s (32 bands, 96 irreducible k-points) on 4 vCPUs (AMD EPYC), summing to 18 s.", "Together these used 11 vCPU-hours."]}}